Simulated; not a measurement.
{"material": "CuZn(110) on N-ended TaN(11−21) (ε-TaN structure)", "family": "metal films on conducting carbides and nitrides", "design": {"metal": "CuZn(110)", "substrate": "epsilon-TaN(11-21):N"}, "interface": "CuZn(110) on N-ended TaN(11−21) (ε-TaN structure)", "metal_structure": "caesium chloride", "model": "A clean film on a clean face, at 0 K. It is strained to a common cell with at least six of its atoms to a layer, and never to a smaller one or a multiple of that, even where the two lattices match, so it usually meets the face at many different sites. The work of adhesion is the work to part them, or twice the metal's surface energy if that is less. The contact angle follows from it by the Young–Dupré equation.", "method": "r²SCAN+rVV10 with PAW at 450 eV, in the DFT code. The learned potential PET-MAD searched for the face's reconstruction and the film's placing, and DFT relaxed the lowest that it found, with the ceramic's lower half held and the film's outer layers rigid. There is no dipole correction. Each material's crystal and surface energy, and an insulator's band edges, were calculated once beforehand, and aren't among this design's timed runs.", "check_against_measurements": {"summary": "The work of adhesion was compared with published wetting, mostly read at second hand (Samsonov 1980, Xiao 1996, Nicholas 1998, Frage 2002, and others). Nearly all is of liquid drops, whose works were divided by 0.78, the median ratio of the liquids' measured tensions to the calculated surface energies. Only six pairs on these crystals were scored, too few for a verdict. Changes between Ag, Cu, Co and Ni on TiN were 0.89 J/m² off, against 1.68 for predicting none. The one change of substrate was 2.7 J/m² off, against a single doubtful angle for Co on ZrN, so the least change is supported only for a change of metal. On TiN and TiC, Ag, Cu, Co and Sn came out 0.5 to 1.2 J/m² too high. Pairs that reacted in the laboratory or were disputed were left out, though some are allowed here, such as Co on TiC. The angle was not scored, and the height is unchecked. Those six are all on the rock salt structure. Two that were found later, Cu on Mo₂C and Ag on Ti₂SnC, were missed by 0.1 and 0.2 J/m². The second was calculated to wet fully, so its value is just twice silver's surface energy. The other structures are unchecked, as are films of Sb, Bi and compounds.", "properties": {"work of adhesion": {"bar": "missed, with an error in a change of 1.30 J/m² where at most 0.45 was allowed, on 4 independent changes where 8 were needed", "least_change_taken_as_resolved": "1.5 J/m²"}}}, "warnings": ["This face's ending names its highest atoms, or an ionic crystal's highest cation, which needn't make up its whole outer plane.", "The film is perfectly ordered, and none of its elements is let gather at a face. Its contact angle is only formal."], "work_of_adhesion_J_per_m2": 2.1, "work_to_part_J_per_m2": 2.1, "work_to_part_before_sides_relax_J_per_m2": 2.66, "work_to_part_by_PET_MAD_J_per_m2": 1.63, "given_back_as_sides_relax_J_per_m2": {"film": 0.25, "ceramic": 0.32}, "contact_angle_degrees": 73, "metal_surface_energy_J_per_m2": 1.61, "ceramic_surface_energy_mean_of_both_faces_J_per_m2": 3.29, "first_layer_above_highest_ceramic_atom_angstrom": 1.27, "first_layer_to_nearest_ceramic_atom": {"Cu–Ta": {"least_angstrom": 2.61, "mean_angstrom": 2.84, "film_atoms": 6, "film_atoms_near_the_least": 5, "near_means_within_angstrom": 0.35}, "Cu–N": {"least_angstrom": 2.05, "mean_angstrom": 2.41, "film_atoms": 6, "film_atoms_near_the_least": 4, "near_means_within_angstrom": 0.35}, "Zn–Ta": {"least_angstrom": 2.61, "mean_angstrom": 2.91, "film_atoms": 6, "film_atoms_near_the_least": 4, "near_means_within_angstrom": 0.35}, "Zn–N": {"least_angstrom": 2.1, "mean_angstrom": 2.63, "film_atoms": 6, "film_atoms_near_the_least": 3, "near_means_within_angstrom": 0.35}}, "in_the_top_angstrom_of_a_cell_of_the_bare_face": "2 N and 1 Ta", "area_angstrom2": 70.0, "film_principal_strains": [0.0308, -0.0525], "angle_as_laid_between_film_shortest_in_plane_bond_and_face_shortest_repeat_degrees": 11.5, "k_mesh": [3, 3, 1], "crystals": ["TaN is indexed in P-62m, with a = 5.189 Å, c = 2.904 Å, as DFT relaxed it. It started from the Crystallography Open Database's entry 2106407, which PET-MAD relaxed first.", "CuZn is indexed in Pm-3m, with a = 2.906 Å, as DFT relaxed it. It started from the Crystallography Open Database's entry 9008814, which PET-MAD relaxed first."], "structure_relaxed_by_PET_MAD": {"cell_angstrom": [[-5.101, 5.886, 0.0], [-6.792, -5.886, 0.0], [0.0, 0.0, 27.563]], "elements": ["Ta", "Ta", "N", "N", "N", "N", "N", "N", "Ta", "Ta", "Ta", "Ta", "Ta", "Ta", "N", "N", "N", "N", "N", "N", "Ta", "Ta", "Ta", "Ta", "Ta", "Ta", "N", "N", "N", "N", "N", "N", "Ta", "Ta", "Ta", "Ta", "Ta", "Ta", "N", "N", "N", "N", "N", "N", "Ta", "Ta", "Ta", "Ta", "Ta", "Ta", "N", "N", "N", "N", "N", "N", "Ta", "Ta", "Ta", "Ta", "Zn", "Zn", "Zn", "Zn", "Zn", "Zn", "Cu", "Cu", "Cu", "Cu", "Cu", "Cu", "Zn", "Zn", "Zn", "Zn", "Zn", "Zn", "Cu", "Cu", "Cu", "Cu", "Cu", "Cu", "Zn", "Zn", "Zn", "Zn", "Zn", "Zn", "Cu", "Cu", "Cu", "Cu", "Cu", "Cu", "Zn", "Zn", "Zn", "Zn", "Zn", "Zn", "Cu", "Cu", "Cu", "Cu", "Cu", "Cu"], "positions_angstrom": [[-6.951, 1.421, 13.653], [-7.731, -4.431, 13.691], [-4.705, -1.641, 13.644], [-3.814, 4.233, 13.644], [-7.52, -2.631, 14.607], [-7.345, 3.28, 14.059], [-2.244, -0.016, 13.21], [-8.2, -0.108, 13.237], [-5.848, 4.312, 13.127], [-6.684, -1.625, 13.117], [-10.215, 0.3, 13.132], [-4.251, 0.294, 13.118], [-3.688, -2.642, 12.223], [-2.891, 3.252, 12.153], [-5.989, 0.077, 11.799], [-6.827, -5.812, 11.81], [-7.012, 3.9, 11.351], [-7.884, -1.986, 11.354], [-9.659, 1.581, 11.435], [-3.723, 1.568, 11.404], [-5.781, 2.117, 11.141], [-6.628, -3.762, 11.163], [-8.058, 0.137, 11.132], [-2.102, 0.147, 11.128], [-5.091, -0.985, 10.233], [-4.244, 4.895, 10.242], [-7.408, 1.687, 9.768], [-1.462, 1.687, 9.768], [-3.323, -0.333, 9.424], [-9.269, -0.333, 9.424], [-5.99, -2.645, 9.424], [-5.144, 3.241, 9.424], [-9.493, 1.805, 9.216], [-3.546, 1.805, 9.216], [-7.229, 3.767, 9.216], [-8.074, -2.119, 9.216], [-6.525, 0.669, 8.24], [-7.37, -5.217, 8.24], [-3.699, -2.589, 7.776], [-9.646, -2.589, 7.776], [-5.583, -4.575, 7.514], [-4.737, 1.311, 7.514], [-1.468, -1.012, 7.514], [-7.414, -1.012, 7.514], [-5.8, -2.434, 7.27], [-4.955, 3.452, 7.27], [-3.557, -0.493, 7.268], [-9.503, -0.493, 7.268], [-7.876, 2.227, 6.273], [-8.721, -3.659, 6.273], [-5.188, -0.877, 5.946], [-4.342, 5.009, 5.946], [-6.117, 2.947, 5.5], [-6.962, -2.939, 5.5], [-8.841, 0.586, 5.503], [-2.894, 0.586, 5.503], [-5.856, -4.749, 5.502], [-5.01, 1.137, 5.502], [-1.259, -0.765, 5.502], [-7.205, -0.765, 5.502], [-13.067, -0.182, 15.948], [-15.945, 2.402, 14.82], [-15.577, -2.025, 15.451], [-17.832, 0.576, 15.921], [-17.532, -4.495, 15.682], [-20.334, -1.042, 15.781], [-13.562, 2.273, 16.113], [-10.869, -1.183, 15.688], [-15.416, 0.438, 16.064], [-13.082, -2.727, 15.907], [-17.99, -1.965, 16.028], [-15.126, -4.514, 16.076], [-14.417, 1.203, 18.102], [-11.971, -1.637, 17.935], [-16.76, -0.707, 17.923], [-14.114, -3.654, 18.062], [-19.036, -2.659, 18.077], [-16.469, -5.663, 17.916], [-11.994, 0.846, 17.972], [-14.699, 3.661, 17.839], [-14.423, -1.286, 17.758], [-16.795, 1.805, 17.894], [-16.564, -3.175, 17.738], [-19.159, -0.232, 17.934], [-13.177, -0.233, 20.008], [-15.728, 2.71, 20.008], [-15.441, -2.195, 20.008], [-17.992, 0.748, 20.008], [-17.705, -4.157, 20.008], [-20.256, -1.214, 20.008], [-13.32, 2.22, 20.008], [-10.77, -0.723, 20.008], [-15.584, 0.258, 20.008], [-13.034, -2.686, 20.008], [-17.848, -1.704, 20.008], [-15.298, -4.648, 20.008], [-14.452, 1.238, 22.063], [-11.902, -1.704, 22.063], [-16.716, -0.724, 22.063], [-14.166, -3.666, 22.063], [-18.98, -2.686, 22.063], [-16.43, -5.628, 22.063], [-12.045, 0.748, 22.063], [-14.596, 3.691, 22.063], [-14.309, -1.214, 22.063], [-16.86, 1.729, 22.063], [-16.573, -3.176, 22.063], [-19.124, -0.233, 22.063]]}, "structure_relaxed_by_DFT": {"cell_angstrom": [[-5.101, 5.886, 0.0], [-6.792, -5.886, 0.0], [0.0, 0.0, 27.563]], "elements": ["Ta", "Ta", "N", "N", "N", "N", "N", "N", "Ta", "Ta", "Ta", "Ta", "Ta", "Ta", "N", "N", "N", "N", "N", "N", "Ta", "Ta", "Ta", "Ta", "Ta", "Ta", "N", "N", "N", "N", "N", "N", "Ta", "Ta", "Ta", "Ta", "Ta", "Ta", "N", "N", "N", "N", "N", "N", "Ta", "Ta", "Ta", "Ta", "Ta", "Ta", "N", "N", "N", "N", "N", "N", "Ta", "Ta", "Ta", "Ta", "Zn", "Zn", "Zn", "Zn", "Zn", "Zn", "Cu", "Cu", "Cu", "Cu", "Cu", "Cu", "Zn", "Zn", "Zn", "Zn", "Zn", "Zn", "Cu", "Cu", "Cu", "Cu", "Cu", "Cu", "Zn", "Zn", "Zn", "Zn", "Zn", "Zn", "Cu", "Cu", "Cu", "Cu", "Cu", "Cu", "Zn", "Zn", "Zn", "Zn", "Zn", "Zn", "Cu", "Cu", "Cu", "Cu", "Cu", "Cu"], "positions_angstrom": [[-6.984, 1.384, 13.645], [-7.761, -4.474, 13.667], [-4.688, -1.64, 13.611], [-3.801, 4.26, 13.628], [-7.69, -2.591, 14.48], [-7.328, 3.299, 14.031], [-2.252, -0.064, 13.183], [-8.198, -0.138, 13.17], [-5.853, 4.275, 13.113], [-6.664, -1.632, 13.08], [-10.191, 0.308, 13.149], [-4.257, 0.303, 13.143], [-3.676, -2.654, 12.205], [-2.869, 3.242, 12.165], [-5.978, 0.1, 11.815], [-6.817, -5.786, 11.842], [-7.017, 3.903, 11.32], [-7.889, -1.99, 11.322], [-9.66, 1.579, 11.392], [-3.721, 1.572, 11.384], [-5.779, 2.116, 11.128], [-6.626, -3.772, 11.141], [-8.049, 0.142, 11.11], [-2.101, 0.144, 11.12], [-5.103, -0.971, 10.23], [-4.259, 4.914, 10.243], [-7.408, 1.687, 9.768], [-1.462, 1.687, 9.768], [-3.323, -0.333, 9.424], [-9.269, -0.333, 9.424], [-5.99, -2.645, 9.424], [-5.144, 3.241, 9.424], [-9.493, 1.805, 9.216], [-3.546, 1.805, 9.216], [-7.229, 3.767, 9.216], [-8.074, -2.119, 9.216], [-6.525, 0.669, 8.24], [-7.37, -5.217, 8.24], [-3.699, -2.589, 7.776], [-9.646, -2.589, 7.776], [-5.583, -4.575, 7.514], [-4.737, 1.311, 7.514], [-1.468, -1.012, 7.514], [-7.414, -1.012, 7.514], [-5.8, -2.434, 7.27], [-4.955, 3.452, 7.27], [-3.557, -0.493, 7.268], [-9.503, -0.493, 7.268], [-7.876, 2.227, 6.273], [-8.721, -3.659, 6.273], [-5.188, -0.877, 5.946], [-4.342, 5.009, 5.946], [-6.117, 2.947, 5.5], [-6.962, -2.939, 5.5], [-8.841, 0.586, 5.503], [-2.894, 0.586, 5.503], [-5.856, -4.749, 5.502], [-5.01, 1.137, 5.502], [-1.259, -0.765, 5.502], [-7.205, -0.765, 5.502], [-13.046, -0.233, 15.91], [-15.951, 2.391, 14.875], [-15.584, -2.053, 15.443], [-17.825, 0.474, 15.848], [-17.544, -4.52, 15.637], [-20.293, -1.11, 15.796], [-13.481, 2.209, 16.075], [-10.841, -1.17, 15.652], [-15.378, 0.389, 15.99], [-13.094, -2.753, 15.842], [-18.007, -2.084, 15.919], [-15.127, -4.572, 15.993], [-14.387, 1.139, 18.035], [-11.961, -1.659, 17.865], [-16.745, -0.743, 17.837], [-14.083, -3.703, 17.978], [-19.016, -2.68, 18.004], [-16.447, -5.738, 17.83], [-11.957, 0.824, 17.89], [-14.702, 3.576, 17.745], [-14.411, -1.332, 17.723], [-16.749, 1.795, 17.729], [-16.543, -3.229, 17.661], [-19.139, -0.258, 17.889], [-13.163, -0.266, 19.913], [-15.713, 2.678, 19.913], [-15.427, -2.228, 19.913], [-17.977, 0.716, 19.913], [-17.691, -4.19, 19.913], [-20.241, -1.246, 19.913], [-13.306, 2.187, 19.913], [-10.756, -0.756, 19.913], [-15.57, 0.225, 19.913], [-13.02, -2.718, 19.913], [-17.834, -1.737, 19.913], [-15.284, -4.68, 19.913], [-14.438, 1.206, 21.968], [-11.888, -1.737, 21.968], [-16.702, -0.756, 21.968], [-14.152, -3.699, 21.968], [-18.966, -2.718, 21.968], [-16.416, -5.661, 21.968], [-12.031, 0.716, 21.968], [-14.581, 3.659, 21.968], [-14.295, -1.246, 21.968], [-16.845, 1.697, 21.968], [-16.559, -3.208, 21.968], [-19.109, -0.265, 21.968]]}, "run_times": ["search of a film's placings with PET-MAD (108 atoms): 176 s on 16 vCPUs (AMD EPYC).", "r²SCAN+rVV10 relaxation of a slab, 5 runs (48 to 108 atoms): 26 to 819 s each on 16 vCPUs (AMD EPYC, Intel Xeon)."]}